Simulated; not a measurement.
{"formula": "Pd(BF4)F", "space_group": "P4/n", "property": "infrared spectrum", "method": {"name": "r²SCAN, from the harmonic vibrations at Γ and the Born charges, with those charges from Berry phases, and with the electronic permittivity in HSE06", "program": "dft", "known_error": "In our tests of r²SCAN on 200 measured infrared and Raman lines of 41 crystals, half of the frequencies were within 1.6% and nine in ten within 7%, soft ones worst, but no intensity was compared with a measurement; none of those tests was on a magnet."}, "notes": ["In our tests HSE06's electronic permittivity was 5% below the measured one in MnO, and 7 to 25% below PBEsol+U's in four oxides.", "By symmetry, the optical modes are 5Ag + 4Bg + 6Eg, seen in Raman spectra alone; 5Au + 5Eu, seen in infrared spectra alone; and 3Bu, seen in neither.", "Only a few kinds of bond are examined in naming a mode's motion, so it may also stretch others.", "The magnetic order has less symmetry than the atoms, and the modes are averaged over its domains, so any splitting that it causes is left out.", "The lines are at their harmonic, transverse frequencies. Stability away from Γ wasn't calculated. Intensities are areas, averaged over directions and for a mole of the formula as it's written. A relative one has the largest as 100, and is null where symmetry forbids the line. Brackets give the direction of the field that is absorbed. Only the main shares of the kinetic energy are given.", "The remaining notes are on the crystal's structure and ground state.", "r²SCAN can choose the wrong magnetic order, or give one to a crystal that really has none."], "caution": "The crystal's structure or ground state is in some doubt; see the notes after the results.", "values": {"infrared_active_lines": 10, "strongest_line_cm-1": 1016, "its_intensity_km_per_mol": 1947, "total_intensity_km_per_mol": 3184, "highest_polar_longitudinal_frequency_cm-1": 1140, "lines": [{"frequency_cm-1": 63, "symmetry": "Eg", "relative_intensity": null, "raman_active": true, "kinetic_energy": "Pd 62%, F 36%"}, {"frequency_cm-1": 71, "symmetry": "Ag", "relative_intensity": null, "raman_active": true, "kinetic_energy": "Pd 85%"}, {"frequency_cm-1": 90, "symmetry": "Bg", "relative_intensity": null, "raman_active": true, "kinetic_energy": "F 87%", "motion": "shifts BF₄ groups"}, {"frequency_cm-1": 103, "symmetry": "Eu (⊥ c)", "relative_intensity": 0, "raman_active": false, "kinetic_energy": "F 88%", "motion": "turns BF₄ groups"}, {"frequency_cm-1": 109, "symmetry": "Au (∥ c)", "relative_intensity": 0, "raman_active": false, "kinetic_energy": "F 57%, Pd 35%", "motion": "shifts BF₄ groups"}, {"frequency_cm-1": 112, "symmetry": "Eg", "relative_intensity": null, "raman_active": true, "kinetic_energy": "F 93%", "motion": "turns BF₄ groups"}, {"frequency_cm-1": 140, "symmetry": "Bu", "relative_intensity": null, "raman_active": false, "kinetic_energy": "F 100%", "motion": "turns BF₄ groups"}, {"frequency_cm-1": 145, "symmetry": "Ag", "relative_intensity": null, "raman_active": true, "kinetic_energy": "F 100%", "motion": "turns BF₄ groups"}, {"frequency_cm-1": 169, "symmetry": "Eu (⊥ c)", "relative_intensity": 2, "raman_active": false, "kinetic_energy": "F 92%"}, {"frequency_cm-1": 170, "symmetry": "Eg", "relative_intensity": null, "raman_active": true, "kinetic_energy": "F 94%"}, {"frequency_cm-1": 239, "symmetry": "Eu (⊥ c)", "relative_intensity": 10, "raman_active": false, "kinetic_energy": "F 65%, Pd 31%", "motion": "stretches Pd–F"}, {"frequency_cm-1": 239, "symmetry": "Eg", "relative_intensity": null, "raman_active": true, "kinetic_energy": "F 67%, Pd 30%", "motion": "stretches Pd–F"}, {"frequency_cm-1": 363, "symmetry": "Au (∥ c)", "relative_intensity": 0, "raman_active": false, "kinetic_energy": "F 99%", "motion": "bends BF₄ groups"}, {"frequency_cm-1": 366, "symmetry": "Bg", "relative_intensity": null, "raman_active": true, "kinetic_energy": "F 99%", "motion": "bends BF₄ groups"}, {"frequency_cm-1": 374, "symmetry": "Bu", "relative_intensity": null, "raman_active": false, "kinetic_energy": "F 100%", "motion": "bends BF₄ groups"}, {"frequency_cm-1": 380, "symmetry": "Ag", "relative_intensity": null, "raman_active": true, "kinetic_energy": "F 100%", "motion": "bends BF₄ groups"}, {"frequency_cm-1": 519, "symmetry": "Au (∥ c)", "relative_intensity": 22, "raman_active": false, "kinetic_energy": "F 85%", "motion": "stretches Pd–F"}, {"frequency_cm-1": 519, "symmetry": "Ag", "relative_intensity": null, "raman_active": true, "kinetic_energy": "F 85%", "motion": "stretches Pd–F"}, {"frequency_cm-1": 520, "symmetry": "Eu (⊥ c)", "relative_intensity": 1, "raman_active": false, "kinetic_energy": "F 92%", "motion": "bends BF₄ groups"}, {"frequency_cm-1": 521, "symmetry": "Eg", "relative_intensity": null, "raman_active": true, "kinetic_energy": "F 92%", "motion": "bends BF₄ groups"}, {"frequency_cm-1": 532, "symmetry": "Bg", "relative_intensity": null, "raman_active": true, "kinetic_energy": "F 92%", "motion": "bends BF₄ groups"}, {"frequency_cm-1": 544, "symmetry": "Au (∥ c)", "relative_intensity": 0, "raman_active": false, "kinetic_energy": "F 91%", "motion": "bends BF₄ groups"}, {"frequency_cm-1": 779, "symmetry": "Bu", "relative_intensity": null, "raman_active": false, "kinetic_energy": "F 100%", "motion": "stretches B–F symmetrically"}, {"frequency_cm-1": 782, "symmetry": "Ag", "relative_intensity": null, "raman_active": true, "kinetic_energy": "F 100%", "motion": "stretches B–F symmetrically"}, {"frequency_cm-1": 995, "symmetry": "Bg", "relative_intensity": null, "raman_active": true, "kinetic_energy": "B 79%, F 21%", "motion": "stretches B–F antisymmetrically"}, {"frequency_cm-1": 1016, "symmetry": "Eu (⊥ c)", "relative_intensity": 100, "raman_active": false, "kinetic_energy": "B 81%, F 19%", "motion": "stretches B–F antisymmetrically"}, {"frequency_cm-1": 1035, "symmetry": "Au (∥ c)", "relative_intensity": 27, "raman_active": false, "kinetic_energy": "B 77%, F 23%", "motion": "stretches B–F antisymmetrically"}, {"frequency_cm-1": 1048, "symmetry": "Eg", "relative_intensity": null, "raman_active": true, "kinetic_energy": "B 82%, F 18%", "motion": "stretches B–F antisymmetrically"}]}, "structure": {"origin_choice": 2, "cell": {"a": 6.504, "c": 4.145}, "sites": [["Pd", "2c", 0.25, 0.25, 0.183], ["B", "2a", 0.25, 0.75, 0], ["F", "2c", 0.25, 0.25, 0.6833], ["F", "8g", 0.0876, 0.6827, 0.8041]], "relaxed_in": "r²SCAN", "starting_structure": "a calculated one, made by putting other elements into a structure from the Materials Project or the Crystallography Open Database and relaxing it with the learned potential PET-OMat"}, "ground_state": {"method": "r²SCAN", "program": "dft", "energy_above_hull_meV_per_atom": 0, "magnetic_order": "antiferromagnetic"}, "notes_on_the_results": {"notes": ["The Born charges, as means over directions and each element's atoms, are 2.47 for Pd, 2.58 for B and −1.01 for F. A line's dipole needn't follow from the mean Born charges, since their principal values run from −2.57 to −0.49 for F.", "The remaining notes are on the crystal's structure and ground state.", "Without a U, the gap in r²SCAN of a compound with moments on an open d shell can be several times too narrow."]}, "run_times": {"this_property": ["r²SCAN finite-difference Γ-point phonons with their ground state (28 atoms, 45 k-points, spin-polarised): 3.8 min on 16 vCPUs (AMD EPYC).", "r²SCAN single point with Berry-phase polarisation, 22 runs (28 atoms, 4×4×4 k-mesh, spin-polarised): 18 to 38 s each on 16 vCPUs (AMD EPYC), summing to 10 min.", "HSE06 single point (28 atoms, 3×3×3 k-mesh, spin-polarised): 49 s on 16 vCPUs (AMD EPYC).", "HSE06 DFPT permittivity and Born charges with their ground state (28 atoms, 3×3×3 k-mesh, further k-points of its own for the field's response, spin-polarised): 13 min on 32 vCPUs (AMD EPYC).", "Together these used 11 vCPU-hours."]}}